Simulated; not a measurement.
{"formula": "Sc2Co2Ga", "space_group": "Immm", "property": "orbital make-up of the electronic states", "method": {"name": "r²SCAN, with Löwdin's projections of the states", "program": "our DFT code", "known_error": "In our tests on 61 crystals, our DFT code and VASP agreed within 0.05 eV on a centre and 1 point on a share nine times in ten, but another choice of orbitals often changes a share by 10 to 60% of itself, and typically moves a centre by 0.1 eV, or by 0.3 for an early metal's d and 0.7 for a metal's p."}, "notes": ["Our DFT code projects the states on free atoms' orbitals, made orthogonal by Löwdin's method, and our own script averages over energy, so counts and shares are approximate.", "A shell's centre is the mean energy of the middle 80% of its filled states, over all its element's atoms, and its marks are the means around their 10% and 90% points. Its count includes its share of the bonds, so a formally empty shell has one too.", "Energies are from the Fermi level, and states are counted down to −12 eV, or −17 for Sc 3d, Ga 4s and Ga 4p. A shell may have gaps between its marks, so its centre is a mean and needn't be a level. Weight in a distant band can pull a mark far out, and the centre too.", "Densities of states are of both spins, and are converged to about 5%, except beside narrow peaks and in dips. Those at the Fermi level are averaged over about 0.1 eV, so beside a steep edge they take in its tail.", "The rest of the states lies in shells that aren't named, such as most elements' outer s, or in no orbital, as between the atoms. Most metals' empty p shells aren't projected on, so their neighbours' counts and shares take in part of that weight.", "The d shell of Sc is wide enough to take in part of the neighbours' states, so its weight in the filled states and at the Fermi level can be too high.", "The remaining notes are on the crystal's structure and ground state.", "r²SCAN puts the magnetic metals Cr, Fe and Co too low in energy beside many of their compounds, so one that has been made can seem unstable, most of all where that element is among its competing phases.", "r²SCAN can give a metal moments that are too large, or that the real one lacks, and can choose the wrong order."], "structure": {"cell": {"a": 4.039, "b": 5.122, "c": 7.586}, "sites": [["Sc", "4i", 0, 0, 0.2934], ["Co", "4g", 0, 0.2814, 0], ["Ga", "2b", 0, 0.5, 0.5]], "relaxed_in": "r²SCAN", "starting_structure": "a calculated one, made by putting other elements into a structure from the Materials Project or the Crystallography Open Database and relaxing it with the learned potential PET-OMat"}, "values": {"filled_shells": {"Sc 3d": {"electrons_per_atom": 1.9, "centre_eV": -1.87, "lower_mark_eV": -4.4, "upper_mark_eV": -0.3}, "Co 3d": {"electrons_per_atom": 7.9, "centre_eV": -1.8, "lower_mark_eV": -3.1, "upper_mark_eV": -0.7}, "Ga 4s": {"electrons_per_atom": 1.3, "centre_eV": -7.0, "lower_mark_eV": -8.2, "upper_mark_eV": -3.0}, "Ga 4p": {"electrons_per_atom": 2.7, "centre_eV": -2.83, "lower_mark_eV": -4.8, "upper_mark_eV": -0.6}}, "states_at_the_fermi_level_per_eV_per_atom": 0.57, "mean_states_per_eV_per_atom_in_ranges_from_the_fermi_level": {"−1.5 to 0 eV": 1.18, "−0.3 to 0 eV": 0.7, "0 to 0.3 eV": 0.44, "0 to 1.5 eV": 0.79}, "shares_at_the_fermi_level_percent": {"Sc 3d": 36, "Co 3d": 34, "Ga 4p": 17, "Ga 4s": 1, "the rest": 12}, "states_at_the_fermi_level_per_eV_per_atom_of_its_element": {"Sc 3d": 0.51, "Co 3d": 0.48, "Ga 4s": 0.023, "Ga 4p": 0.49}}, "ground_state": {"method": "r²SCAN", "program": "our DFT code", "energy_above_hull_meV_per_atom": 62, "magnetic_order": "antiferromagnetic"}, "notes_on_the_results": {"notes": ["Within 1.5 eV of the Fermi level the density of states, per eV and atom and averaged over about 0.1 eV, is highest (1.83) at −1.15 eV. It stays above half of that from −2.63 to −0.73 eV, which reaches beyond those 1.5 eV. Within 1.5 eV of the Fermi level it is lowest (0.41) at +0.15 eV."]}, "run_times": {"this_property": ["Our DFT code, r²SCAN single point with density of states (20 atoms, 189 k-points, 1,040-point k-mesh for the density of states, spin-polarised): 91 s on 16 vCPUs (AMD EPYC)."]}}